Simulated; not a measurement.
{"formula": "Ca4PtSn3", "space_group": "Pmm2", "property": "Bader charges", "method": {"name": "r²SCAN, with Bader's analysis of the density", "program": "our DFT code", "known_error": "In our tests on over 100 crystals, our DFT code's and VASP's mean charges of an element differed by 0.01 e in the median, and by about 0.3 e at most, in perchlorates, where our DFT code's match a calculation with all the electrons."}, "notes": ["Sites are numbered by element in the order of the structure's list, and are given only where an element's atoms differ by 0.05 e or more.", "A Bader charge is not an oxidation state: in a salt it's usually smaller, and in an alloy it also counts how the atoms share the space.", "Our own script averages the atoms' charges, and gives any maximum of the density on a bond between two like atoms of a non-metal or metalloid to those atoms.", "Electrons between the atoms, as in an electride, count as an atom's unless the density has a maximum there.", "The values leave out spin–orbit coupling."], "structure": {"cell": {"a": 4.392, "b": 4.712, "c": 11.163}, "sites": [["Ca", "1a", 0, 0, 0], ["Ca", "1b", 0, 0.5, 0.4631], ["Ca", "1c", 0.5, 0, 0.6998], ["Ca", "1d", 0.5, 0.5, 0.205], ["Pt", "1a", 0, 0, 0.2717], ["Sn", "1b", 0, 0.5, 0.7528], ["Sn", "1c", 0.5, 0, 0.4043], ["Sn", "1d", 0.5, 0.5, 0.9217]], "relaxed_in": "r²SCAN", "starting_structure": "a calculated one from the Alexandria database"}, "values": {"mean_charges_e": {"Ca": 1.38, "Pt": -1.92, "Sn": -1.19}, "charges_of_unlike_sites_e": {"Sn1": -1.3, "Sn2": -0.95, "Sn3": -1.33}, "mean_basin_volumes_Å3": {"Ca": 15.9, "Pt": 40.4, "Sn": 42.3}}, "ground_state": {"method": "r²SCAN", "program": "our DFT code", "energy_above_hull_meV_per_atom": 85, "magnetic_order": "none"}, "run_times": {"this_property": ["Our DFT code, r²SCAN single point with Bader charges (8 atoms, 384 k-points): 76 s on 4 vCPUs (Intel Xeon)."]}}